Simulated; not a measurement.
{"formula": "MgP2", "space_group": "P4_32_12", "property": "piezoelectric response", "method": {"name": "r²SCAN, from the Berry phases and stresses of strained cells, the Born charges and the vibrations at Γ, at 0 K", "program": "dft", "known_error": "In our tests of r²SCAN on three crystals like wurtzite, d₃₃ was 2 to 20% from the measured one, and a soft crystal's coefficients, or those whose electrons' and atoms' parts largely cancel, can be much further off."}, "notes": ["The coefficients are the independent ones of one domain, in Voigt's notation, with x along a and y in the plane of a and b. e is for a held strain, and d for a free crystal.", "The remaining notes are on the crystal's structure and ground state.", "The gap in r²SCAN is typically 20 to 30% too narrow, by our tests."], "caution": "Some of these results are doubtful; see the notes after them.", "structure": {"cell": {"a": 5.31, "c": 19.639}, "sites": [["Mg", "8b", 0.1256, 0.3535, 0.1991], ["P", "8b", 0.0191, 0.0225, 0.6272], ["P", "8b", 0.196, 0.7199, 0.436]], "relaxed_in": "r²SCAN", "starting_structure": "a guess, made by putting other elements into another crystal's structure, and relaxing or resizing it with learned potentials"}, "values": {"largest_longitudinal_e_C_per_m2": 0.0, "largest_longitudinal_d_pC_per_N": 0.0, "largest_shear_d_pC_per_N": 0.5, "size_of_hydrostatic_d_pC_per_N": 0.0, "largest_longitudinal_g_mV_m_per_N": 0.0, "largest_thickness_coupling_k2_percent": 0.0, "largest_shear_thickness_coupling_k2_percent": 0.0, "largest_clamped_film_e31f_C_per_m2": 0.01, "largest_harvesting_figure_GPa": 0.0, "e_C_per_m2": {"e14": 0.01}, "d_pC_per_N": {"d14": 0.5}, "elastic_constants_GPa": {"C11": 81.4, "C12": 48.3, "C13": 43.0, "C33": 93.6, "C44": 24.8, "C66": 37.3}}, "ground_state": {"method": "r²SCAN", "program": "dft", "energy_above_hull_meV_per_atom": 60, "magnetic_order": "none"}, "notes_on_the_results": {"notes": ["Its symmetry allows a shear response alone, and no longitudinal one. Of e₁₄, −0.05 comes from the electrons with the atoms held, and +0.06 from the atoms' shifts, to which the vibration at 366 cm⁻¹ (62% P and 38% Mg, by kinetic energy) gives +0.03.", "A plate's most nearly longitudinal thickness vibration has a coupling k² of under 0.1%, however the plate is cut. A shear thickness vibration's k² is under 0.1% in any cut.", "In a film that its substrate holds in the plane, the transverse coefficient e₃₁,f, which is the charge on its faces for a stretch in the plane, is up to 0.01 C/m² in size, with the film's normal along (x, y, z) = (0.40, 0.90, 0.16). The harvesting figure e₃₁,f²/ε is under 0.1 GPa.", "The largest shear coefficient of any cut is 0.5 pC/N in size, with the field along any direction normal to c, and the shear in the plane normal to the field. The crystal isn't polar, so an equal pressure on all sides gives no polarisation.", "No total e here reaches 0.1 C/m², and two programs' values can differ by 0.02 C/m², so e and the figures that follow from it are rough."]}, "run_times": {"this_property": ["r²SCAN DFPT Γ-point phonons, permittivity and Born charges with their ground state (24 atoms, 32 k-points, further k-points of its own for the field's response): 2.0 min on 16 vCPUs (AMD EPYC).", "r²SCAN single point with Berry-phase polarisation (24 atoms, 98 k-points): 2.3 min on 4 vCPUs (AMD EPYC).", "r²SCAN single point with Berry-phase polarisation, 4 runs (24 atoms, 98 k-points): 59 s to 1.7 min each on 16 vCPUs (AMD EPYC), summing to 5.3 min.", "Together these used 2.1 vCPU-hours."]}}